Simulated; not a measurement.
{"formula": "Hf6AuSb2", "space_group": "P-62m", "property": "electric field gradients and quadrupole couplings", "method": {"name": "r²SCAN", "program": "dft", "known_error": "These runs use's own PAW data, which differ from the ground state's."}, "notes": ["The gradients are for atoms at rest. Vzz is the tensor's principal value of largest size. A coupling is the size of eQVzz/h, for the isotope's tabulated quadrupole moment Q (Stone, IAEA, INDC(NDS)-0833, 2021). A site's number counts its element's sites in the structure's order.", "Spin–orbit coupling is left out, which can move the gradients at and beside Hf, Au and Sb. In our tests it moved some heavy elements' by next to nothing, and Bi's in Bi₂Se₃ by over half."], "caution": "Some of these results are doubtful; see the notes after them.", "values": {"sites": {"Hf1": {"Vzz_1e21_V_per_m2": -16.2, "asymmetry": 0.94, "isotope": "177Hf", "quadrupole_coupling_size_MHz": 1324, "highest_NQR_line_MHz": 257}, "Hf2": {"Vzz_1e21_V_per_m2": 10.1, "asymmetry": 0.16, "isotope": "177Hf", "quadrupole_coupling_size_MHz": 825, "highest_NQR_line_MHz": 176}, "Au": {"Vzz_1e21_V_per_m2": 5.67, "asymmetry": 0.0, "Vzz_axis": "along c", "isotope": "197Au", "quadrupole_coupling_size_MHz": 75.0, "highest_NQR_line_MHz": 37.5}, "Sb": {"Vzz_1e21_V_per_m2": 1.58, "asymmetry": 0.0, "isotope": "121Sb", "quadrupole_coupling_size_MHz": 20.7, "highest_NQR_line_MHz": 6.21}}}, "structure": {"cell": {"a": 7.72, "c": 3.736}, "sites": [["Hf", "3f", 0.4042, 0, 0], ["Hf", "3g", 0.7459, 0, 0.5], ["Au", "1a", 0, 0, 0], ["Sb", "2d", "1/3", "2/3", 0.5]], "relaxed_in": "r²SCAN", "starting_structure": "a calculated one from the Alexandria database"}, "ground_state": {"method": "r²SCAN", "program": "dft", "energy_above_hull_meV_per_atom": 0, "magnetic_order": "none"}, "notes_on_the_results": {"notes": ["At Au, a coarser mesh of k-points changes the gradient by 7%.", "By Löwdin's projections in the DFT code, Au's d orbitals hold 9.32 electrons, and dxy + dx²−y² − (dxz + dyz)/2 − dz² is +0.03, with z along the axis of Vzz. These counts move charge from anions to cations, so they compare only between sites with like neighbours, and to about 0.03 electron. A positive imbalance makes Vzz more positive, but uneven p orbitals, which aren't counted, often outweigh it.", "The gradient at Au is less sure than the known error says. Those of linear gold(I) were 11 to 38% too small, and those of square-planar gold(III) up to 1.9 mm/s off, most of all where the measured one is near zero.", "At Hf1, Hf2 and Sb, a coarser mesh of k-points may change the gradient by up to a quarter, or by 0.04 × 10²¹ V/m² where it is small.", "Where the asymmetry is near 1, Vzz's sign and axis say little."]}, "run_times": {"this_property": ["r²SCAN single point with electric field gradients (9 atoms, 2,662 k-points): 6.1 min on 4 vCPUs (Intel Xeon).", "r²SCAN single point with electric field gradients on a coarser k-mesh as a check (9 atoms, 1,377 k-points): 2.0 min on 4 vCPUs (Intel Xeon).", "r²SCAN single point (9 atoms, 637 k-points): 58 s on 4 vCPUs (AMD EPYC).", "Together these used 36 vCPU-minutes."]}}